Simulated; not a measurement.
{"formula": "Ti4ZnN2", "space_group": "Cmcm", "property": "relaxed structure and formation energy", "method": {"name": "r²SCAN", "program": "dft", "known_error": "On compounds other than oxides and halides in our tests, it missed measured formation enthalpies by 0.06 eV per atom and volumes by 1.6% on average. Its competing phases and elements may have used any of our builds. Put on one zero, their energies agreed within 0.13 meV per atom in nine of ten, but about one magnetic run in fifty ended in another state."}, "notes": ["A learned potential took the relaxation's first steps, and DFT finished it. No distortion of lower symmetry was looked for, except any that an order of spins or orbitals brings, so the crystal may be unstable against one.", "The hull is built from a list of measured and predicted phases of these elements, in the same method. Most of those were relaxed by a learned potential and then loosely by DFT, which in a few left the potential's cell as it was.", "In our tests the cohesive energies of 22 transition metals missed by 0.4 eV per atom on average, and a compound carries its elements' errors in proportion.", "The states at the Fermi level are averaged over about 0.1 eV.", "A label such as Ti1 counts that element's sites, in the structure's order.", "The formation energy is relative to ω-Ti (lower in r²SCAN than its usual form), hcp Zn and N₂ molecules.", "Our list of phases has no other structure of this formula, so none was compared."], "values": {"formation_energy_eV_per_atom": -1.282, "energy_above_hull_meV_per_atom": 16, "cohesive_energy_eV_per_atom": 5.54, "band_gap_eV": 0.0, "states_at_fermi_level_per_eV_per_atom": 0.34, "unenhanced_sommerfeld_coefficient_mJ_per_K2_per_mol_of_atoms": 0.81, "density_g_per_cm3": 5.51, "volume_Å3_per_atom": 12.26, "magnetic_order": "none", "dimensions_of_bonding": 3, "is_polar": false, "nearest_neighbours_Å": {"Ti–N": 2.06, "Ti–Zn": 2.54}, "neighbours": {"Ti1": "4 N at 2.17 Å, 12 Ti at 2.89 to 3.22 Å and 2 Zn at 2.93 Å", "Ti2": "2 N at 2.11 Å (152° apart), 2 Zn at 2.54 Å and 10 Ti (4 at 2.84, 2 at 3.08 and 4 at 3.22 Å) [1 more Zn at 3.15 Å]", "Ti3": "3 N (2 at 2.06 and 1 at 2.09 Å), 2 Zn at 2.59 Å and 10 Ti at 2.72 to 3.15 Å", "Zn": "8 Ti (2 at 2.54, 4 at 2.59 and 2 at 2.93 Å)", "N": "6 Ti at 2.06 to 2.17 Å [NTi₆ octahedron, angles 82 to 98°]"}, "shortest_distances_of_other_pairs_Å": {"Zn–Zn": 3.08}, "lowest_mixture_of_other_formulas": [{"formula": "Ti2ZnN", "space_group": "Cmcm", "share_of_atoms": 0.571, "formation_energy_eV_per_atom": -1.177, "structure_is_from": "the Materials Project"}, {"formula": "Ti2N", "space_group": "P4_2/mnm", "share_of_atoms": 0.429, "formation_energy_eV_per_atom": -1.458, "structure_is_from": "the Materials Project"}], "energy_above_that_mixture_meV_per_atom": 16}, "structure": {"cell": {"a": 3.081, "b": 10.35, "c": 10.769}, "sites": [["Ti", "4a", 0, 0, 0], ["Ti", "4c", 0, 0.4157, 0.25], ["Ti", "8f", 0, 0.2579, 0.6036], ["Zn", "4c", 0, 0.1111, 0.25], ["N", "8f", 0, 0.3663, 0.0603]], "relaxed_in": "r²SCAN", "before_relaxation": {"source": "a calculated one from the Alexandria database", "space_group": "Cmcm", "cell": {"a": 3.095, "b": 10.406, "c": 10.855}, "sites": [["Ti", "4a", 0, 0, 0], ["Ti", "4c", 0, 0.4146, 0.25], ["Ti", "8f", 0, 0.2571, 0.6029], ["Zn", "4c", 0, 0.1116, 0.25], ["N", "8f", 0, 0.3667, 0.0603]]}}, "notes_on_the_results": {"notes": ["Through its 4 N, Ti1 shares edges with 4 Ti, and corners with 12 Ti (Ti–N–Ti 95 to 175°). Through its 2 N, Ti2 shares corners with 10 Ti (Ti–N–Ti 86 to 162°). Through its 3 N, Ti3 shares edges with 3 Ti, and corners with 9 Ti (Ti–N–Ti 86 to 175°). That count leaves out Zn.", "The relaxed crystal is itself among the listed phases, one from Alexandria.", "No lower state came from starting with parallel spins."]}, "run_times": {"relaxation_and_ground_state": ["The learned potential PET-MAD, first guess at the structure, which DFT may not use (14 atoms): 17 s on 4 vCPUs (AMD EPYC).", "r²SCAN single point, 4 runs (14 atoms): from 14 s (192 k-points, light settings) to 23 s (192 k-points, spin-polarised, light settings) on 4 vCPUs (Intel Xeon), summing to 77 s.", "r²SCAN single point (14 atoms, 576 k-points): 7 s on 16 vCPUs (AMD EPYC).", "r²SCAN relaxation (14 atoms, 240 k-points, 6 steps): 30 s on 4 vCPUs (Intel Xeon 6975P-C).", "r²SCAN single point with band energies (14 atoms, 324 k-points, bands at 240 k-points): 60 s on 4 vCPUs (Intel Xeon Platinum 8259CL).", "Together these used 14 vCPU-minutes."]}}